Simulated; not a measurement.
{"formula": "BaAgZn2", "space_group": "R3m", "property": "plasma frequency and Fermi velocity", "method": {"name": "r²SCAN", "program": "The DFT code and BoltzTraP2 26.3.1", "known_error": "In our tests on 28 metals, its plasma frequencies missed the measured ones by 13% in the median and were mostly too high, most of all in the magnets Fe and FeSn, at 1.7 and 2.6 times the measured."}, "notes": ["BoltzTraP2 interpolated the bands from 264 irreducible k-points. The sums over the Fermi surface are at 300 K, without spin–orbit coupling. The plasma frequency is Drude's, unscreened. All electrons are taken to have one mean free path λ, which isn't calculated. Correlations that make electrons heavier are left out."], "structure": {"cell": {"a": 4.511, "c": 17.442}, "sites": [["Ba", "3a", 0, 0, 0], ["Ag", "3a", 0, 0, 0.1915], ["Zn", "3a", 0, 0, 0.494], ["Zn", "3a", 0, 0, 0.8077]], "relaxed_in": "r²SCAN", "starting_structure": "a calculated one from the Alexandria database"}, "values": {"plasma_frequency_eV": 5.03, "rms_fermi_velocity_1e5_m_per_s": 7.04, "resistivity_times_mean_free_path_1e-16_ohm_m2": 15.5, "lowest_plasma_frequency_eV": 2.61, "highest_plasma_frequency_eV": 5.88, "resistivity_times_mean_free_path_along_best_axis_1e-16_ohm_m2": 11.9, "resistivity_times_mean_free_path_along_worst_axis_1e-16_ohm_m2": 38.8}, "ground_state": {"method": "r²SCAN", "program": "dft", "energy_above_hull_meV_per_atom": 55, "magnetic_order": "none"}, "notes_on_the_results": {"notes": ["The plasma frequency is 5.88 eV in the ab plane and 2.61 along c, with a root mean square of 5.03. On their own k-mesh, these sums have 0.50 states per eV and atom at the Fermi level.", "The resistivity times λ is 11.9 × 10⁻¹⁶ Ω m² in the ab plane and 38.8 along c, with a harmonic mean of 15.5."]}, "run_times": {"this_property": ["r²SCAN single point with band energies, 3 runs (4 atoms, 500 k-points): from 19 s (bands at 80 k-points) to 24 s (bands at 264 k-points) on 4 vCPUs, summing to 64 s.", "BoltzTraP2, band interpolation and Boltzmann transport, 2 runs (4 atoms, 3 bands): 11 s (80 irreducible k-points) and 11 s (264 irreducible k-points) on 4 vCPUs (AMD EPYC).", "Together these used 5.7 vCPU-minutes."]}}